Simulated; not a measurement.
{"formula": "NdZnB5O10", "space_group": "P2_1/c", "property": "refractive index and optical absorption", "method": {"name": "r²SCAN by independent particles, moved to HSE06's gap, without excitons, local fields, phonons or spin–orbit coupling", "program": "our DFT code", "known_error": "We have no test with 4f electrons held in the core, and in our tests on 54 other crystals with direct gaps over 1.2 eV, it missed the refractive index measured below the gap by 3% on average."}, "notes": ["The 4f electrons of Nd are held in the core, so every transition from or to them is missing, and the real crystal can absorb light below these onsets.", "The onsets share the error of HSE06's gap. In our tests on 19 crystals other than halides to which it gave over 6 eV, HSE06 missed the measured gap, mostly an edge of absorption, by 0.65 eV on average, and was usually too narrow.", "The remaining notes are on the crystal's structure and ground state.", "Nd is calculated as trivalent, with its 4f electrons held in the core, so their moment and levels are left out. Its PAW file is pslibrary's, regenerated with an added f projector that was set by agreement with VASP.", "The gap in r²SCAN is usually too narrow, but the 4f levels that are left out, above all Pr's and Tb's, can really lie inside a wide gap, and make the real one narrower still."], "values": {"refractive_index_at_long_wavelengths": 1.74, "electronic_permittivity": 3.04, "refractive_index_at_589_nm": 1.76, "refractive_index_at_589_nm_by_polarisation": {"at 11° from a": 1.74, "along b": 1.76, "at 52° from c": 1.77}, "birefringence_at_long_wavelengths": 0.034, "birefringence_at_589_nm": 0.035, "abbe_number": 75, "onset_of_direct_absorption_at_1_per_μm_eV": 7.65, "onset_above_band_gap_eV": 0.44, "onset_of_direct_absorption_at_10_per_μm_eV": 8.05, "direct_absorption_at_589_nm_per_μm": 0, "efficiency_of_an_ideal_solar_cell_0.5_μm_thick_by_direct_absorption_percent": 0.0}, "structure": {"cell": {"a": 8.691, "b": 7.604, "c": 12.517, "beta": 130.98}, "sites": [["Nd", "4e", 0.0536, 0.1848, 0.2354], ["Zn", "4e", 0.4871, 0.588, 0.8779], ["B", "4e", 0.0928, 0.6731, 0.6092], ["B", "4e", 0.1548, 0.5964, 0.0027], ["B", "4e", 0.2715, 0.033, 0.0529], ["B", "4e", 0.3502, 0.5805, 0.2644], ["B", "4e", 0.485, 0.1865, 0.9147], ["O", "4e", 0.0278, 0.7236, 0.9878], ["O", "4e", 0.0877, 0.1064, 0.9153], ["O", "4e", 0.1182, 0.5432, 0.8859], ["O", "4e", 0.2068, 0.7152, 0.237], ["O", "4e", 0.2304, 0.5243, 0.6457], ["O", "4e", 0.3174, 0.5363, 0.1347], ["O", "4e", 0.3221, 0.0843, 0.8106], ["O", "4e", 0.3209, 0.6266, 0.5094], ["O", "4e", 0.4328, 0.1517, 0.431], ["O", "4e", 0.4448, 0.1524, 0.1296]], "relaxed_in": "r²SCAN", "starting_structure": "a measured one from the Crystallography Open Database"}, "ground_state": {"method": "r²SCAN", "program": "our DFT code", "energy_above_hull_meV_per_atom": 0, "magnetic_order_without_4f_moments": "none"}, "notes_on_the_results": {"notes": ["Every transition is moved up by 1.29 eV, which makes the least direct gap 7.28 eV, as in HSE06. The band gap in HSE06 is 7.22 eV, and without phonons nothing is absorbed between the two.", "The transition across r²SCAN's least direct gap, at Γ, is forbidden or nearly so: its Kane energy 2|p|²/m is under 0.01 eV. The first transition at that point whose mean Kane energy is 1 eV or more lies 0.42 eV higher.", "Direct absorption that is under 1 per μm, but can still matter in a thick piece, begins at the least direct gap of 7.28 eV.", "Some polarisation reaches 1 per μm at 7.58 eV, and at 7.70 eV all of them do, a spread of 0.12 eV. The first polarisation lies at 8° from c and the last nearly perpendicular to the bc plane, 88° apart.", "Up to 14 eV, the mean ε₂, smoothed by 0.1 eV, has a peak of 3.8 at 10.7 eV."]}, "run_times": {"this_property": ["Our DFT code, HSE06 single point with band energies (68 atoms, 12 k-points, bands at 7 k-points): 2.7 h on 16 vCPUs (AMD EPYC).", "Our DFT code, r²SCAN single point with independent-particle optics (68 atoms, 36 k-points, 18-point k-mesh for the optics, 382 bands, k·p interpolation between the k-points): 74 s on 16 vCPUs (AMD EPYC).", "Our DFT code, r²SCAN single point with independent-particle optics (68 atoms, 36 k-points, 1 k-point for the optics, 135 empty bands): 41 s on 16 vCPUs (AMD EPYC).", "Together these used 44 vCPU-hours."]}}